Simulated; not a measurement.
{"material": "amorphous Ba₀.₈Ta₀.₂O₁.₃ on GaN", "family": "amorphous insulators on GaN and silicon carbide", "design": {"channel": "GaN", "host": "Ba", "guest": "Ta", "share": 0.2, "nitrogen": 0}, "what": "one cell of amorphous Ba₀.₈Ta₀.₂O₁.₃", "formula": "Ba32Ta8O52", "method": "Quenched from the melt with the learned potential PET-MAD, which also gave the vibrations, and relaxed with its cell in r²SCAN (our DFT code). The gap with vibrations is from one snapshot, so its difference from the gap at rest is noisy. A gap is at Γ. It passes over one filled level for every 20 anions, and up to as many empty ones that are spread over fewer than ten atoms. Our DFT code is version 0.2.0, and VASP is version 6.6.1, in our patched build r10. PET-MAD gives forces in two ways, as the gradient of its energy and by a quicker direct prediction, which needn't agree with it. This cell was quenched with the gradient, and the glasses in the method's own check against measurements with the direct forces. The optical permittivity is from r²SCAN in VASP.", "check_against_measurements": {"summary": "Barriers for holes were compared with 18 photoemission values from three groups, mostly of simple oxides on GaN. A change of insulator within one group's values was 0.63 eV off, against 1.03 eV for predicting no change, but among the metal oxides alone it was hardly better than predicting no change. Barriers for electrons failed the same check (1.6 eV off, no better than no change), and oxynitrides, the interface's own dipole and the other properties are unchecked.", "properties": {"barrier for holes": {"bar": "missed, with an error in a change of 0.63 eV, where 0.5 was allowed and predicting no change gives 1.03", "least_change_taken_as_resolved": "0.65 eV"}}, "failed": {"barrier for electrons": "an error in a change of 1.63 eV, against a bar of 0.50 and 1.60 for predicting no change"}}, "known_limit": "Against 12 measured cases on GaN and SiC, ten of this method's conduction edges were within about 0.8 eV, as often high as low. MgO's was about 3 eV too low, and that of an oxide of Al and Ti 1.5 eV too high. So a change in the barrier for electrons between insulators was no better than predicting none.", "caveats": ["By our own rule, a cell is partly crystallised if its cations' strongest Bragg peak is over half a perfect crystal's. Glassy ones have 0.15 to 0.4 of it, and some lie between.", "The hybrid's gaps of these glasses can miss those of real films by about 2 eV either way. Silica's is 9.9 eV against a measured 8.9 (Afanas'ev and Stesmans, 2000), and MgO's barriers on GaN are 2.3 eV for holes and 0.1 for electrons, against a measured 1.2 and 2.8 (Supardan and colleagues, 2019)."], "quench_ps": 13.8, "partly_crystallised": false, "density_g_cm3": 5.512, "optical_permittivity_zz": 3.357, "gap_ev": {"r2scan": 3.009, "hse06": 3.871, "dielectric_dependent_pbe0": 4.981, "dielectric_dependent_pbe0_with_vibrations": 4.417}, "cations": {"Ba": {"anions_around": 5.469, "median_bond_angstrom": 2.705}, "Ta": {"anions_around": 4.75, "median_bond_angstrom": 1.876}}, "largest_force_left_ev_angstrom": 0.063, "structure_from_learned_potential": {"lattice_angstrom": [[12.82, 0.0, 0.0], [0.0, 12.82, 0.0], [0.0, 0.0, 12.82]], "sites_fractional": [["O", 0.9813, 0.4514, 0.6092], ["Ba", 0.8409, 0.9988, 0.3096], ["O", 0.887, 0.1206, 0.1529], ["O", 0.2412, 0.496, 0.0999], ["O", 0.7337, 0.1494, 0.7004], ["O", 0.4793, 0.6629, 0.3713], ["O", 0.2162, 0.6835, 0.547], ["Ba", 0.0588, 0.6261, 0.6658], ["Ba", 0.3583, 0.6631, 0.172], ["Ba", 0.8473, 0.18, 0.5335], ["O", 0.0043, 0.1432, 0.6703], ["O", 0.2046, 0.346, 0.2433], ["Ta", 0.0155, 0.6047, 0.9415], ["Ba", 0.8053, 0.3081, 0.275], ["Ta", 0.449, 0.7308, 0.8532], ["O", 0.9257, 0.7078, 0.5316], ["O", 0.4205, 0.3694, 0.9467], ["Ba", 0.1737, 0.0704, 0.7532], ["O", 0.7675, 0.4649, 0.1377], ["Ba", 0.4272, 0.2107, 0.8656], ["Ta", 0.5898, 0.121, 0.2689], ["O", 0.6756, 0.1507, 0.3833], ["O", 0.1817, 0.874, 0.4192], ["O", 0.3732, 0.6528, 0.9475], ["O", 0.9729, 0.1947, 0.3874], ["Ba", 0.0729, 0.1816, 0.2087], ["O", 0.699, 0.3803, 0.7257], ["O", 0.3134, 0.46, 0.6867], ["Ba", 0.5847, 0.8752, 0.0339], ["O", 0.8154, 0.8362, 0.6896], ["Ba", 0.5888, 0.5042, 0.3377], ["Ba", 0.3426, 0.5325, 0.4849], ["Ba", 0.9066, 0.3782, 0.0363], ["O", 0.4902, 0.5187, 0.1688], ["O", 0.6497, 0.0041, 0.2038], ["O", 0.2625, 0.174, 0.5897], ["Ba", 0.5049, 0.4797, 0.7373], ["O", 0.9131, 0.8375, 0.2435], ["Ba", 0.7411, 0.1164, 0.0336], ["O", 0.1372, 0.5525, 0.3049], ["O", 0.1938, 0.0903, 0.3189], ["Ba", 0.3141, 0.2276, 0.3918], ["O", 0.2218, 0.2797, 0.7777], ["O", 0.4361, 0.2875, 0.6742], ["Ba", 0.0806, 0.7552, 0.2968], ["O", 0.416, 0.8686, 0.8828], ["Ba", 0.6019, 0.7935, 0.2847], ["O", 0.4295, 0.6823, 0.719], ["O", 0.4642, 0.3661, 0.3853], ["O", 0.1831, 0.9025, 0.6441], ["O", 0.5728, 0.5232, 0.5621], ["Ba", 0.3135, 0.9415, 0.272], ["Ba", 0.3989, 0.3569, 0.15], ["O", 0.9006, 0.9519, 0.506], ["O", 0.6786, 0.716, 0.1131], ["O", 0.771, 0.3686, 0.4567], ["O", 0.1321, 0.6629, 0.8808], ["Ba", 0.6142, 0.5399, 0.0332], ["Ta", 0.8416, 0.8245, 0.5475], ["O", 0.6107, 0.2276, 0.1753], ["O", 0.0275, 0.5511, 0.0933], ["Ba", 0.211, 0.8367, 0.9581], ["Ta", 0.7236, 0.2553, 0.7959], ["Ba", 0.8524, 0.654, 0.1757], ["O", 0.6208, 0.2217, 0.8904], ["Ba", 0.9652, 0.9227, 0.0602], ["Ta", 0.1284, 0.4658, 0.19], ["O", 0.1835, 0.8336, 0.1494], ["Ba", 0.0151, 0.3286, 0.755], ["O", 0.7187, 0.801, 0.4739], ["Ba", 0.0493, 0.3854, 0.4368], ["Ba", 0.7895, 0.5105, 0.5849], ["Ta", 0.2466, 0.8257, 0.5393], ["O", 0.0025, 0.3774, 0.2101], ["Ba", 0.8968, 0.01, 0.7788], ["O", 0.0709, 0.9737, 0.8948], ["O", 0.5891, 0.7067, 0.8844], ["O", 0.794, 0.946, 0.9494], ["O", 0.9406, 0.7212, 0.0063], ["O", 0.3853, 0.8536, 0.5194], ["Ba", 0.2606, 0.4811, 0.8953], ["O", 0.0483, 0.4574, 0.9121], ["O", 0.9178, 0.605, 0.831], ["O", 0.8467, 0.2527, 0.8739], ["Ba", 0.7882, 0.7549, 0.8766], ["Ba", 0.0977, 0.0569, 0.4867], ["Ba", 0.5827, 0.2992, 0.5231], ["O", 0.4572, 0.8362, 0.1664], ["Ta", 0.29, 0.3114, 0.6499], ["O", 0.229, 0.3672, 0.5217], ["O", 0.4503, 0.103, 0.2981], ["Ba", 0.5381, 0.7296, 0.5525]]}, "structure_after_r2scan": {"lattice_angstrom": [[12.979, -0.024, -0.312], [-0.024, 12.318, 0.175], [-0.312, 0.175, 12.584]], "sites_fractional": [["O", 0.0059, 0.4334, 0.6397], ["Ba", 0.8532, 0.0199, 0.3029], ["O", 0.9298, 0.104, 0.1387], ["O", 0.1783, 0.5917, 0.0774], ["O", 0.716, 0.1988, 0.6729], ["O", 0.4764, 0.6948, 0.3712], ["O", 0.2242, 0.6909, 0.4945], ["Ba", 0.132, 0.5963, 0.6625], ["Ba", 0.3329, 0.6646, 0.2276], ["Ba", 0.8723, 0.1242, 0.5791], ["O", 0.0301, 0.1015, 0.6914], ["O", 0.1932, 0.3674, 0.1315], ["Ta", 0.999, 0.6006, 0.9417], ["Ba", 0.8152, 0.3392, 0.3138], ["Ta", 0.4075, 0.7692, 0.7915], ["O", 0.9417, 0.6826, 0.506], ["O", 0.4476, 0.4084, 0.9451], ["Ba", 0.2278, 0.0456, 0.7895], ["O", 0.7387, 0.4754, 0.1669], ["Ba", 0.4439, 0.2246, 0.9245], ["Ta", 0.5856, 0.1075, 0.2203], ["O", 0.6883, 0.1797, 0.2969], ["O", 0.1774, 0.9009, 0.4288], ["O", 0.3649, 0.6604, 0.8819], ["O", 0.9754, 0.1927, 0.4121], ["Ba", 0.0893, 0.1981, 0.2207], ["O", 0.6761, 0.4073, 0.7694], ["O", 0.2917, 0.4704, 0.7126], ["Ba", 0.5419, 0.8852, 0.998], ["O", 0.7749, 0.7441, 0.637], ["Ba", 0.5976, 0.5312, 0.3532], ["Ba", 0.3565, 0.519, 0.4869], ["Ba", 0.8715, 0.3861, 0.0467], ["O", 0.4598, 0.5177, 0.2004], ["O", 0.6544, 0.0065, 0.1422], ["O", 0.2865, 0.1623, 0.6274], ["Ba", 0.4895, 0.5067, 0.7651], ["O", 0.9136, 0.8411, 0.253], ["Ba", 0.7932, 0.0744, 0.9917], ["O", 0.1547, 0.5323, 0.2964], ["O", 0.2584, 0.1445, 0.3371], ["Ba", 0.4059, 0.1469, 0.4708], ["O", 0.2413, 0.2702, 0.8113], ["O", 0.4396, 0.3118, 0.6874], ["Ba", 0.075, 0.7463, 0.3367], ["O", 0.3759, 0.8994, 0.8533], ["Ba", 0.5821, 0.8195, 0.2607], ["O", 0.3655, 0.7392, 0.6512], ["O", 0.4626, 0.349, 0.4079], ["O", 0.1934, 0.8865, 0.6525], ["O", 0.5386, 0.5438, 0.569], ["Ba", 0.3096, 0.9526, 0.2768], ["Ba", 0.3769, 0.3326, 0.2257], ["O", 0.8704, 0.9254, 0.5078], ["O", 0.6602, 0.7356, 0.0586], ["O", 0.7608, 0.4233, 0.4732], ["O", 0.1004, 0.657, 0.8518], ["Ba", 0.5733, 0.5334, 0.0534], ["Ta", 0.8318, 0.7785, 0.5081], ["O", 0.4931, 0.1887, 0.1331], ["O", 0.9776, 0.5594, 0.1003], ["Ba", 0.2308, 0.7908, 0.9958], ["Ta", 0.7149, 0.2656, 0.8016], ["Ba", 0.8263, 0.6777, 0.1651], ["O", 0.6329, 0.1905, 0.8953], ["Ba", 0.0074, 0.9125, 0.0792], ["Ta", 0.1068, 0.4845, 0.1629], ["O", 0.1717, 0.841, 0.1824], ["Ba", 0.0322, 0.2972, 0.7917], ["O", 0.723, 0.7481, 0.4098], ["Ba", 0.055, 0.3927, 0.4505], ["Ba", 0.8297, 0.5203, 0.6405], ["Ta", 0.2627, 0.8335, 0.538], ["O", 0.0009, 0.3824, 0.221], ["Ba", 0.9932, 0.8986, 0.7738], ["O", 0.1197, 0.9424, 0.916], ["O", 0.5491, 0.7569, 0.7963], ["O", 0.8349, 0.9327, 0.8778], ["O", 0.9421, 0.7357, 0.9857], ["O", 0.3822, 0.9078, 0.4991], ["Ba", 0.2543, 0.4719, 0.9308], ["O", 0.0452, 0.445, 0.9495], ["O", 0.88, 0.5682, 0.8596], ["O", 0.8456, 0.2606, 0.8692], ["Ba", 0.7615, 0.7493, 0.8667], ["Ba", 0.1331, 0.0878, 0.5084], ["Ba", 0.6008, 0.3433, 0.5549], ["O", 0.421, 0.8318, 0.1322], ["Ta", 0.2951, 0.313, 0.6763], ["O", 0.2266, 0.3573, 0.5424], ["O", 0.5148, 0.024, 0.3161], ["Ba", 0.551, 0.75, 0.5519]]}, "run_times": ["r²SCAN and HSE06 on the channel's crystal in our DFT code (4 atoms): 11 s on 16 vCPUs (Intel Xeon).", "melt and quench of the insulator on the channel with PET-MAD, 10 runs (269 atoms): 877 to 1,383 s each on 16 vCPUs (AMD EPYC, Intel Xeon).", "r²SCAN relaxation of the stack in our DFT code, 10 runs (359 atoms): 505 to 1,134 s each on 16 vCPUs (Intel Xeon).", "melt, quench and vibrations of the glass with PET-MAD, on its energy's gradient, 6 runs (92 atoms): 3,122 to 3,246 s each on 4 vCPUs (AMD EPYC).", "r²SCAN relaxation of the glass in our DFT code, 6 runs (92 atoms): 206 to 1,725 s each on 16 vCPUs (AMD EPYC, Intel Xeon).", "levels of the glass in our DFT code, once with HSE06 and twice with dielectric-dependent PBE0, 6 runs (92 atoms): 307 to 773 s each on 16 vCPUs (AMD EPYC, Intel Xeon)."]}